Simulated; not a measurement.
{"material": "amorphous Al₉₃Ti₇ oxide", "family": "amorphous high-κ oxides", "design": {"base": "Al", "second": "Ti", "second_percent": 7, "third": null, "third_percent": 0, "fourth": null, "fourth_percent": 0, "nitrogen": 0}, "nominal_atomic_percent": {"Al": 36.69, "O": 60.55, "Ti": 2.76}, "method": "The learned potential PET-MAD-S 1.6 cooled 6 melts of about 99 atoms (starting temperature 3000 to 3400 K) at 66 to 76 K/ps, with its pressure corrected to DFT's, to 45% of their starting temperature, and then to 300 K in a few ps. r²SCAN+rVV10 then relaxed each glass's atoms and volume at 0 K. Springs kept the hot anions from pairing. So fast a quench leaves more disorder than a real glass has, and the composition may really crystallise or unmix. VASP then calculated the cells in r²SCAN+rVV10 at one k-point, without spin. A cell counts as relaxed if no force is over 0.15 eV/Å. A learned potential proposes how the ions follow a strain or a field, and directions in which it slides are pinned. That can leave one cell's modulus a fifth too high. The moduli are Voigt's averages, an upper bound. Neighbours are counted within 1.32 times the cation's usual distance to its three nearest anions, and their means are over the cations. The mean bond length averages each kind of bond's median. The formation energy is from the elements' crystals and molecules, whose runs had their own cutoff and k-meshes, with no correction. The electrons' responses are plain r²SCAN's. The spectrum is of independent electrons on a finer mesh, with the empty bands raised by HSE06's shift. Tauc's line is fitted where α is 30,000 to 100,000 per cm, and no gap is given where it ends well below the cells' lowest transitions. The index is at 633 nm, from ε∞ in a finite field, with that spectrum's dispersion.", "check_against_measurements": {"summary": "Against measurements on dense films and bulk glasses of oxides and oxynitrides, this method's mean error, and its root-mean-square error in a change, were: density 1% low and 5% (45 cases); Young's modulus 18% low and 21% (29 cases); index 1% high and 3% (34 cases); dielectric constant κ 3% low and 37% (76 cases); Tauc gap 13% low and 23% (31 cases, and 1 with no value). Over amorphous materials of all sorts, they were 1% high and 2% for 50 bond lengths, and 1% high and 13% for 53 coordination numbers. No formation energy or thermal conductivity was compared.", "properties": {"density": {"bar": "met", "least_change_taken_as_resolved": "12%"}, "Young's modulus": {"bar": "missed, with an error in a change of 21% (23% among films), against a bar of 11% and 64% for predicting no change", "least_change_taken_as_resolved": "26%"}, "refractive index": {"bar": "missed, with an error in a change of 4.1% among films, against a bar of 3.5% and 19% for predicting no change", "least_change_taken_as_resolved": "7%"}, "dielectric constant κ": {"bar": "missed, with an error in a change of 37% (45% among films), against a bar of 15% and 90% for predicting no change", "least_change_taken_as_resolved": "57%"}, "Tauc gap": {"bar": "missed, with an error in a change of 23%, against a bar of 9% and 39% for predicting no change", "least_change_taken_as_resolved": "26%"}, "mean bond length": {"bar": "missed, with an error in a change of 2.7% among films, against a bar of 2% and 22% for predicting no change", "least_change_taken_as_resolved": "4%"}, "mean coordination number": {"bar": "missed, with an error in a change of 13% (15% among films), against a bar of 10% and 69% for predicting no change", "least_change_taken_as_resolved": "17%"}}}, "density_g_per_cm3": {"mean": 3.228, "standard_error": 0.057, "cells": 6}, "youngs_modulus_gpa": {"mean": 157.801, "standard_error": 3.414, "cells": 6}, "refractive_index": {"mean": 1.72, "standard_error": 0.017, "cells": 4}, "static_dielectric_constant": {"mean": 8.931, "standard_error": 0.64, "cells": 4}, "tauc_gap_ev": {"mean": 4.52, "standard_error": 0.165, "cells": 4}, "mean_coordination": {"mean": 4.664, "standard_error": 0.046, "cells": 6}, "mean_bond_length_angstrom": {"mean": 1.822, "standard_error": 0.004, "cells": 6}, "formation_energy_ev_per_atom": {"mean": -3.228, "standard_error": 0.006, "cells": 6}, "reuss_lower_bound_on_youngs_modulus_gpa": 143.987, "neighbours": {"Al": {"O": {"number": 4.592, "median_distance_angstrom": 1.81}}, "O": {"Al": {"number": 2.773, "median_distance_angstrom": 1.81}, "Ti": {"number": 0.263, "median_distance_angstrom": 1.941}}, "Ti": {"O": {"number": 5.588, "median_distance_angstrom": 1.941}}}, "spectrum": {"note": "Near and below the gap it includes the defect states that so fast a quench leaves.", "photon_energy_ev": [3.5, 4.0, 4.5, 5.0, 5.5, 6.0, 6.5, 7.0, 7.5], "epsilon_2": [0.0, 0.002, 0.007, 0.097, 0.274, 0.51, 0.731, 0.864, 1.004]}, "notes_on_the_results": {"remarks": ["HSE06's highest filled and lowest empty levels at Γ, which may be a defect's, lie 4.63, 4.51, 3.83, 4.73 eV apart in the cells. It puts the six levels on each side of the gap 1.33 eV further apart, on average, than r²SCAN does.", "Tauc's line is fitted to the cells' mean r²SCAN spectrum of independent electrons, raised by that much, where α is 30,000 to 100,000 cm⁻¹. α first reaches 10,000 cm⁻¹ at 4.95 eV and 100,000 cm⁻¹ at 6.15 eV.", "The cells' own indices are 1.683, 1.762, 1.706, 1.730, and those cells' mean density is 3.187 g/cm³."]}, "run_times": ["melt and quench on the learned potential PET-MAD-S 1.6 (with VASP's single points, to correct its pressure), 6 runs (99 to 101 atoms): 6,086 to 7,082 s each on 4 vCPUs (AMD EPYC, Intel Xeon).", "r²SCAN+rVV10 relaxation in VASP, 6 runs (99 to 101 atoms): 290 to 433 s each on 16 vCPUs (AMD EPYC, Intel Xeon).", "r²SCAN response to a field in VASP, 4 runs (99 to 101 atoms): 548 to 1,155 s each on 16 vCPUs (AMD EPYC, Intel Xeon).", "r²SCAN+rVV10 force constants in VASP, 4 runs (99 to 101 atoms): 338 to 1,841 s each on 16 vCPUs (AMD EPYC, Intel Xeon).", "r²SCAN+rVV10 elastic constants in VASP, 6 runs (99 to 101 atoms): 629 to 1,058 s each on 16 vCPUs (AMD EPYC, Intel Xeon).", "HSE06 levels in VASP, 4 runs (99 to 101 atoms): 88 to 131 s each on 16 vCPUs (AMD EPYC, Intel Xeon).", "r²SCAN optical spectrum in VASP, 4 runs (99 to 101 atoms): 321 to 488 s each on 16 vCPUs (AMD EPYC, Intel Xeon)."]}